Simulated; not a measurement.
{"formula": "Ca6Sb2AsP", "space_group": "P2_1/c", "property": "point defect", "of": {"defect": "Li on Ca's site", "site": ["Ca", "4e", 0.3712, 0.0525, 0.2526]}, "method": {"name": "r²SCAN+rVV10 supercell at one k-point, searched from several starting structures in PBEsol, corrected for its size, and set against HSE06's band edges", "program": "VASP 6.6.1, with our DFT code for the band edges and the permittivity, and pydefect 0.10.1 for the correction", "known_error": "Twenty-four acceptors' levels were 0.26 eV from measured ones on average, and mostly too deep, and localised holes were up to 0.8 eV too deep; formation energies were 0.5 eV off for Schottky and Frenkel pairs, nearly all in halides, and a like calculation of neutral oxygen vacancies was 0.8 eV off."}, "notes": ["Only the nearest neighbours are listed, so longer bonds may be left out.", "The remaining notes are on the crystal's structure and ground state.", "The gap in r²SCAN+rVV10 is typically 20 to 30% too narrow, by our tests."], "caution": "Some of these results are doubtful; see the notes after them.", "values": {"host_band_gap_eV": 1.69, "stable_charges": [0, -1], "further_charges_may_be_stable": true, "transition_levels": [{"charges": "0/-1", "above_valence_band_eV": 0.3, "below_conduction_band_eV": 1.39}], "formation_energy_with_fermi_level_at_valence_band_top_eV": {"0": 1.61, "-1": 1.91}, "formation_energy_with_fermi_level_in_mid_gap_eV": 1.06, "growth_for_these_energies": {"favours_the_defect": "most", "chemical_potentials_from_elements_at_0_K_eV": {"Li": -0.85, "Ca": -1.14}, "in_equilibrium_with": ["the phases into which the crystal would decompose, in its place", "solid Ca₃As₂ from our own calculations", "solid Ca₁₆Sb₁₁ from Alexandria", "solid Ca₅Sb₂As (structure by analogy)", "solid LiCaSb from the Materials Project"]}, "unpaired_electrons": {"0": 1, "-1": 0}}, "structure": {"cell": {"a": 7.446, "b": 7.862, "c": 12.933, "beta": 125.13}, "sites": [["Ca", "4e", 0.1357, 0.1926, 0.4413], ["Ca", "4e", 0.251, 0.6976, 0.4402], ["Ca", "4e", 0.3712, 0.0525, 0.2526], ["Sb", "4e", 0.2296, 0.0696, 0.7498], ["As", "2a", 0, 0, 0], ["P", "2d", 0.5, 0, 0.5]], "relaxed_in": "r²SCAN+rVV10", "starting_structure": "a calculated one from the Alexandria database"}, "ground_state": {"method": "r²SCAN+rVV10", "program": "our DFT code", "energy_above_hull_meV_per_atom": 13, "magnetic_order": "none"}, "notes_on_the_results": {"notes": ["Charges from +1 to −1 were calculated, in a supercell of 60 atoms whose images lie 10.8 Å apart. There, at one mean-value k-point, away from Γ, VASP relaxed eleven defect structures with PBEsol, and then, with r²SCAN+rVV10, the best at each charge that the defect held. A relaxation stops, often at its first step in the second functional, once it is predicted to gain under 4 meV more in the first or 8 meV in the second, and that gain is counted. One that runs out of steps may have up to 50 meV left. The size correction (after Kumagai and Oba) uses a static permittivity of 16 to 28 by axis. Of three sites it is on the one that is lowest at a charge of −1, by 0.10 and 0.10 eV in PBEsol. Its other charges were started only there, and on another site its levels may differ.", "Aligned by the mean electrostatic potential, HSE06's valence-band top lies 0.17 eV below r²SCAN+rVV10's, and its conduction-band bottom 0.10 eV above r²SCAN+rVV10's, whose gap is 1.43 eV with the supercell's settings. These values leave out spin–orbit coupling, which narrows the ground state's gap by 0.07 eV. Unless it is said below, a deep level stays put while those edges move, so its depth changes by that edge's shift.", "At the level (0/−1) the hole is localised on and around one As (one with 5 Ca and 1 Li neighbours). Its energy is taken from the orbital that it empties, in the distorted cell with that orbital filled, since r²SCAN would spread it out, and moves with the valence-band top from r²SCAN to HSE06. In our tests holes that spread this far over their neighbours came out 0.2 to 0.3 eV too deep in a cell of the usual size. So this acceptor may really be shallow. It isn't known whether the defect can turn positive, since no starting structure put a second hole into the first one's distortion.", "At a charge of −1, it has 1 P at 2.65 Å, 1 As at 2.72 Å and 2 Sb at 3.12 to 3.15 Å, where Ca had 1 P at 2.79 Å, 1 As at 2.84 Å and 2 Sb at 3.14 Å. At a charge of 0 the defect has the localised hole. 34% of its orbital is on one As, with 30% in all on two Sb, up to 4.4 Å away. The As's bond to Li, of 2.72 Å, hardly changes, and its 5 bonds to Ca, of 2.83 to 2.87 Å, lengthen by between 0.02 and 0.08 Å.", "These energies put the crystal 13 meV per atom above its competing phases of other formulas, which is within the functional's error, so it is taken as level with them, which narrows the chemical potentials' range or fixes them.", "The following capture's numbers are only for information, and aren't settled, since the carrier is loosely trapped, and in GaN such a one's emission came out 0.8 eV too low. At a charge of 0 the defect can capture an electron from the conduction-band bottom, which frees 1.39 eV. The atoms then move, by 4.0 amu^½ Å in mass-weighted distance, and give 0.32 eV to phonons, so the emission peaks at 1.08 eV. Of that relaxation, 0.10 eV is the correction for the cell's size, mostly for the ions' polarisation beyond it. The motion and its forces are only those within the cell. By the forces that set off that motion, the phonons' mean energy is 21 meV, and so the Huang–Rhys factor is 15. That makes the band 0.19 eV wide at half its height in the cold, and 0.31 eV at 300 K. The two states' parabolas cross 0.91 eV up, which is the classical barrier to capture without light. Any error in HSE06's gap passes into these energies.", "At a charge of +1 at least one starting structure didn't settle, or rearranged the whole cell, and is left out."]}, "run_times": {"this_property": ["Our DFT code, r²SCAN single point (20 atoms, 18 k-points): 20 s on 4 vCPUs (AMD EPYC).", "Our DFT code, r²SCAN single point (20 atoms, 72 k-points): 15 s on 16 vCPUs (AMD EPYC).", "Our DFT code, r²SCAN single point with band energies (20 atoms, 18 k-points, bands at 53 k-points): 15 s on 16 vCPUs (AMD EPYC).", "Our DFT code, r²SCAN single point with band energies (20 atoms, 18 k-points, bands at 5 k-points): 20 s on 4 vCPUs (AMD EPYC).", "Our DFT code, HSE06 single point (20 atoms, 24 k-points): 3.8 min on 32 vCPUs (AMD EPYC).", "Our DFT code, r²SCAN single point with band energies (20 atoms, 36 k-points, bands at 4 k-points): 11 s on 16 vCPUs (AMD EPYC).", "Our DFT code, r²SCAN DFPT Γ-point phonons, permittivity and Born charges with their ground state (20 atoms, 36 k-points, further k-points of its own for the field's response): 3.1 min on 16 vCPUs (Intel Xeon).", "pydefect, finite-size charge corrections, 19 runs: 2 to 5 s each on 4 vCPUs (AMD EPYC), summing to 58 s.", "Its runs, timed or not, include those on the perfect crystal, and any on an element, but not those behind its hull of competing phases."]}}